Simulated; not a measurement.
{"property": "binding of a point defect to a dislocation", "host": "Si", "host_structure": "diamond-cubic", "dislocation": "perfect screw dislocation", "burgers_vector": "1/2⟨110⟩, 3.85 Å long", "line": "⟨110⟩", "form": "glide set, reconstructed with a double period, which in r²SCAN lies 0.08 eV/Å above the lowest form found", "defect": "Rh in place of Si", "series": ["Substitutes for Si, and its vacancy, at the perfect screw dislocation (glide set) in Si, by defect", "Rh in place of Si at the dislocations of Si, by dislocation", "Substitutional Rh at the perfect screw dislocation (glide set) in diamond-cubic elements, by host"], "definition": "The defect's energy in the perfect crystal less that at its best place found at the core, each over the same cell without it, so that a positive value means attraction. The defect is defined by the atoms added and removed, and may take any shape. The main value has the Fermi level at the middle of each method's own gap, and on each side the charge that HSE06 makes stable there, among those found. The cores' own bands keep their filling.", "cell": "A periodic cell of 576 atoms, 15.4 Å long along the line, has two straight dislocations of opposite sign. Each lies 19 Å from the nearest other, and the cell was strained to cancel its mean stress, except along the line. They were begun undissociated, and the cell is too small for widely split partials. One dislocation takes the defect.", "method": "Plane-wave PAW DFT in our DFT code, at 0 K, with no vibrations or spin–orbit coupling. Every run has a cutoff of 330 eV (the middle of its fade, and below the program's default for many elements) and Gaussian smearing of 0.01 eV. r²SCAN relaxed the structures, at its own lattice. The values in HSE06 and a dielectric-dependent r²SCAN hybrid (8.5% exact exchange, which is 1/ε∞ in r²SCAN) are single points on those. Each supercell's energy follows our DFT code's search for lower electronic states, magnetic ones included. The reference is a perfect supercell of 576 atoms with the same length along the line. Forces are under 0.02 eV/Å, at the k-point (¼, ¼, ¼). Charged cells have Kumagai and Oba's correction, with r²SCAN's static permittivity (a mean of 11.7), and the two cells are aligned by the potential at the atoms farthest from the cores. A charge counts only where our own test finds its carriers bound to the defect, and not spread through the cell or along a core. A carrier that only a hybrid's own relaxation would trap is missed.", "search": "At the core the learned potential PET-MAD made 63 relaxations, from unlike sites and from random leaps. At each charge of the main search another learned potential relaxed 43 starts. DFT relaxed 16 structures: the lowest of those and some sites picked for their strain or bonding, and at other charges its own lowest and some with a bond opened, and some for their likeness to the crystal's best. The perfect crystal was searched likewise, with 3 in DFT.", "known_errors": "This kind of calculation missed its small check against measurements. In Si, r²SCAN binds neutral O 44% and neutral B 90% more strongly than measured, and neutral Au 53% more weakly, though measurements average over sites. A weaker check of sites, mostly against images of nitride alloys, passed with 9 of 10: in eight cases in GaN, AlN and diamond (four from one experiment) r²SCAN puts the solute on the observed side of the core, as its size alone would, and in GaN it picks the dislocation that gathers more Al, but not the one that gathers more Mg. Binding energies in other hosts, and the charge levels, are unchecked. In 15 repeats, a cell with 1.8 times the atoms changed r²SCAN's binding by 0.025 eV (3%) on average, and by up to 0.08 eV (20%) for a charged dopant in GaAs. In 5, a longer line changed it by 0.016 eV (1%) on average. In 29 random cases, two searches from different seeds, one twice as wide and neither with exchanges of atoms, gave main values within 0.05 eV in 25. For a vacancy and an interstitial in SiC they differed by 0.6 and 0.7 eV (19 and 66%). In 6 cases the energy at some charge differed by over 0.1 eV, so the other charges and the levels are less sure. On 67 bindings in 14 semiconductors, r²SCAN in VASP differed by 0.024 eV (2%) on average, and at most by 0.18 eV (43%), for Cu in InP. That leaves out five in which VASP ended in another spin state, and those in which it gave no value. In 58 tests of r²SCAN, PBEsol and RPBE on small cells, these settings gave forces within 0.5% of those at 600 eV with the default cores.", "charge": {"at_the_core": -1, "in_the_perfect_crystal": 1}, "binding_energy_eV": {"r²SCAN": 1.02, "HSE06": 1.19, "dielectric-dependent r²SCAN hybrid": 1.13}, "agreement": "All find attraction. They span 0.17 eV, or 15% of their mean size.", "by_charge": {"+1": {"r²SCAN at the core": "4 Si at 2.32–2.34 Å, 0.0 μB, and metastable, as freeing carriers to a band gains 0.22 eV", "r²SCAN in the perfect crystal": "4 Si at 2.33 Å, 0.0 μB"}, "0": {"r²SCAN at the core": "4 Si at 2.23–2.47 Å, 1.0 μB", "r²SCAN in the perfect crystal": "4 Si at 2.31–2.33 Å, 1.0 μB", "binding_eV": {"r²SCAN": 0.81, "HSE06": 0.85}}, "−1": {"r²SCAN at the core": "4 Si at 2.26–2.48 Å, 0.0 μB", "r²SCAN in the perfect crystal": "4 Si at 2.29–2.30 Å, 0.0 μB", "binding_eV": {"r²SCAN": 1.4, "HSE06": 1.5}}}, "charge_levels": {"about": "Transitions between the charges that count, in eV above the perfect crystal's valence edge, so with no shallow, hydrogen-like ones. HSE06 has only the charges that r²SCAN makes stable in or near its gap, at the core or in the crystal. The core's are given only within the window in which the clean core stays neutral, as judged by the clean array's bands and by opening a bond to trap two carriers.", "r²SCAN": {"crystal's_gap": 0.77, "in_the_perfect_crystal": {"+1/0": 0.43, "0/−1": 0.72}, "window": [0.21, 0.57], "at_the_core": "none found", "binding_eV_with_the_Fermi_level_at_the_window's_ends": [0.67, 1.25]}, "HSE06": {"crystal's_gap": 1.15, "in_the_perfect_crystal": {"+1/0": 0.59, "0/−1": 0.88}, "window": [0.22, 0.95], "at_the_core": "none found", "binding_eV_with_the_Fermi_level_at_the_window's_ends": [0.49, 1.5]}}, "by_place": {"about": "r²SCAN's binding at each unlike place that it relaxed, with the charge 0 there and in the perfect crystal. It leaves out 3 where the defect didn't hold that charge or the other dislocation changed, which may be lower.", "columns": ["x from the core's middle (Å)", "y", "the clean site's volume (% over the crystal's)", "nearest atoms", "binding (eV)"], "rows": [[2.6, 2.5, 1.9, "4 Si at 2.23–2.47 Å", 0.81], [2.7, 2.6, 2.0, "4 Si at 2.25–2.48 Å", 0.75], [-3.9, 0.5, -3.7, "4 Si at 2.28–2.34 Å", 0.64], [-9.3, -9.8, 0.1, "4 Si at 2.31–2.33 Å", 0.07, "between the dislocations"]]}, "structures_in_r²SCAN": {"about": "Of the main states. Atoms are given in Å from the guest, with z along the line, and at the core y normal to {111}. The crystal's nearest neighbours are 2.36 Å apart. A Löwdin charge depends on its basis, and suits only a comparison of the two places.", "clean_core": {"period_ang": 7.7, "in_7.70_ang_of_line": {"rings_of_3_4_5_or_7_atoms": {"5": 4, "7": 8}, "atoms_without_their_four_usual_neighbours": {}}, "shortest_and_longest_bonds_ang": {"Si–Si": [2.29, 2.52]}, "least_and_greatest_bond_angle_deg": [92, 126]}, "at_the_core": {"ang_from_the_core's_middle": 0.9, "clean_site's_Voronoi_volume_percent_over_the_crystal's": 4.5, "clean_site's_neighbours": {"Si": 4}, "electron's_potential_energy_at_the_clean_site_over_the_far_atoms'_eV": -0.15, "nearest_atoms": "4 Si at 2.26–2.48 Å", "ang_off_its_site": 0.33, "host_atoms_that_moved_over_0.3_bonds": 0, "Lowdin_charge_e": 0.18, "moment_added_to_the_cell_muB": 0.0, "charge_correction_eV": 0.06, "atoms": ["Rh 0.00 0.00 0.00", "Si -1.12 1.16 -1.58", "Si 2.07 0.94 -0.33", "Si 0.08 -1.93 -1.27", "Si 0.27 0.27 2.45", "Si 1.24 -2.84 0.69", "Si -3.21 0.34 -0.52", "Si 0.14 -2.06 2.59", "Si 3.48 0.28 1.42", "Si -3.25 -1.99 0.05", "Si -1.18 3.48 -1.21", "Si -2.10 -2.80 -1.77", "Si 2.12 3.31 0.13", "Si 3.24 0.23 -2.39", "Si -2.09 -2.78 2.10", "Si 3.46 -2.08 1.08", "Si 2.30 1.04 3.36", "Si -1.33 1.24 3.80"]}, "in_the_perfect_crystal": {"nearest_atoms": "4 Si at 2.33 Å", "ang_off_its_site": 0.0, "host_atoms_that_moved_over_0.3_bonds": 0, "Lowdin_charge_e": 0.17, "moment_added_to_the_cell_muB": 0.0, "charge_correction_eV": 0.06, "atoms": ["Rh 0.00 0.00 0.00", "Si -2.19 -0.78 0.00", "Si 0.00 2.33 0.00", "Si 1.10 -0.78 1.90", "Si 1.10 -0.78 -1.90", "Si -1.11 3.12 1.93", "Si -3.32 0.01 1.93", "Si -1.12 3.12 -1.93", "Si 2.23 3.12 0.00", "Si -0.01 0.01 3.84", "Si 3.33 0.01 1.91", "Si -3.32 0.01 -1.93", "Si 3.33 0.01 -1.91", "Si -2.20 -3.15 0.00", "Si 1.10 -3.15 1.91", "Si -0.01 0.01 -3.84", "Si 1.10 -3.15 -1.91"]}}, "run_times": ["r²SCAN relaxation of the host alone in the dipole's cell, with a search for lower electronic states, in our DFT code (576 atoms): 301 s on 32 vCPUs (AMD EPYC).", "a search of a defect's sites and shapes, with the learned potential PET-MAD, 2 runs (576 atoms): 221 to 302 s each on 16 vCPUs (AMD EPYC).", "r²SCAN relaxation of the defect in the dipole's cell, with a search for lower electronic states, in our DFT code, 16 runs (576 atoms): 37 to 84 s each on one H100.", "relaxations with a learned potential, and not DFT, 6 runs (576 atoms): 4 to 9 s each on one shared H100.", "HSE06 single point of the defect in the dipole's cell, with a search for lower electronic states, in our DFT code, 3 runs (576 atoms): 61 to 67 s each on one H100.", "HSE06 single point of the host alone in the dipole's cell, with a search for lower electronic states, in our DFT code (576 atoms): 44 s on one H200.", "r²SCAN relaxation of carriers that the clean core traps, in the dipole's cell, with a search for lower electronic states, in our DFT code, 2 runs (576 atoms): 362 to 719 s each on 32 vCPUs (AMD EPYC).", "dielectric-dependent r²SCAN hybrid single point of the defect in the dipole's cell, with a search for lower electronic states, in our DFT code (576 atoms): 73 s on one H100.", "dielectric-dependent r²SCAN hybrid single point of the host alone in the dipole's cell, with a search for lower electronic states, in our DFT code (576 atoms): 59 s on one H200.", "r²SCAN relaxation of the host alone in the perfect supercell, with a search for lower electronic states, in our DFT code (576 atoms): 321 s on 32 vCPUs (AMD EPYC).", "r²SCAN relaxation of the defect in the perfect supercell, with a search for lower electronic states, in our DFT code, 3 runs (576 atoms): 690 to 1,535 s each on 32 vCPUs (AMD EPYC, Intel Xeon).", "HSE06 single point of the defect in the perfect supercell, with a search for lower electronic states, in our DFT code, 3 runs (576 atoms): 50 to 73 s each on one H200.", "HSE06 single point of the host alone in the perfect supercell, with a search for lower electronic states, in our DFT code (576 atoms): 47 s on one H100.", "dielectric-dependent r²SCAN hybrid single point of the defect in the perfect supercell, with a search for lower electronic states, in our DFT code (576 atoms): 66 s on one H200.", "dielectric-dependent r²SCAN hybrid single point of the host alone in the perfect supercell, with a search for lower electronic states, in our DFT code (576 atoms): 56 s on one H200."]}